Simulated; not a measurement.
{"formula": "Mg2Ni6BC", "space_group": "Fm-3m", "property": "plasma frequency and Fermi velocity", "method": {"name": "r²SCAN", "program": "The DFT code and BoltzTraP2 26.3.1", "known_error": "In our tests on 28 metals, its plasma frequencies missed the measured ones by 13% in the median and were mostly too high, most of all in the magnets Fe and FeSn, at 1.7 and 2.6 times the measured."}, "notes": ["BoltzTraP2 interpolated the bands from 72 irreducible k-points. The sums over the Fermi surface are at 300 K, without spin–orbit coupling. The plasma frequency is Drude's, unscreened. All electrons are taken to have one mean free path λ, which isn't calculated. Correlations that make electrons heavier are left out.", "These are the figures of the magnetic order that is given, and can change much with that order."], "caution": "The crystal's structure or ground state is in some doubt; see the notes after the results.", "structure": {"cell": {"a": 7.614}, "sites": [["Mg", "8c", 0.25, 0.25, 0.25], ["Ni", "24e", 0.2537, 0, 0], ["B", "4a", 0, 0, 0], ["C", "4b", 0.5, 0.5, 0.5]], "relaxed_in": "r²SCAN", "starting_structure": "a calculated one from the Alexandria database"}, "values": {"plasma_frequency_eV": 3.36, "rms_fermi_velocity_1e5_m_per_s": 2.27, "resistivity_times_mean_free_path_1e-16_ohm_m2": 13.3, "spin_polarisation_of_current_percent": 25}, "ground_state": {"method": "r²SCAN", "program": "dft", "energy_above_hull_meV_per_atom": 70, "magnetic_order": "ferromagnetic", "kind_of_order_is_decided_in_this_method": false}, "notes_on_the_results": {"notes": ["The mean plasma frequency is 2.65 eV for the majority spin and 2.06 eV for the minority spin, which add in squares. In these sums the two spins have 0.21 and 0.71 states per eV and atom, with root-mean-square velocities of 3.73 and 1.59 × 10⁵ m/s. With one relaxation time, the current's spin polarisation is 25%, in favour of the majority spin.", "The remaining notes are on the crystal's structure and ground state.", "The magnetic order is undecided, since the lowest states are too close to rank with confidence. DFT often gives a metal weak moments that the real one lacks, so this one's may not be real."]}, "run_times": {"this_property": ["r²SCAN single point with band energies (10 atoms, 9×9×9 k-mesh, bands at 35 k-points, spin-polarised): 18 s on 4 vCPUs (AMD EPYC).", "r²SCAN single point with band energies, 2 runs (10 atoms, 9×9×9 k-mesh, spin-polarised): 10 s (bands at 72 k-points) and 20 s (bands at 320 k-points) on 16 vCPUs (AMD EPYC).", "BoltzTraP2, band interpolation and Boltzmann transport, 2 runs (10 atoms): 8 s (8 bands, 35 irreducible k-points) and 8 s (9 bands, 72 irreducible k-points) on 4 vCPUs (AMD EPYC).", "Together these used 10 vCPU-minutes."]}}